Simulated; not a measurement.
{"formula": "Rb5TcO4F2", "space_group": "Amm2", "property": "magnetic ground state among collinear orders", "method": {"name": "r²SCAN", "program": "dft", "known_error": "On insulators without a U in our tests, it told rightly whether a magnet has a net moment or is an antiferromagnet in 124 of 135, missed measured ordered moments by 0.4 μB on average, and gave an order to 9 of 22 that really have none. Its competing phases and elements may have used any of our builds. Put on one zero, their energies agreed within 0.13 meV per atom in nine of ten, but about one magnetic run in fifty ended in another state."}, "notes": ["The moments are spins alone, and a site's is that within a sphere whose radius is about 0.4 of its atom's shortest bond. That holds only a third to three quarters of a 4d or 5d ion's spin.", "A label such as O1 counts that element's sites, in the structure's order."], "caution": "Some of these results are doubtful; see the notes after them.", "structure": {"cell": {"a": 8.082, "b": 10.035, "c": 6.61}, "sites": [["Rb", "2a", 0, 0, 0], ["Rb", "8f", 0.2621, 0.1856, 0.4858], ["Tc", "2b", 0.5, 0, -0.0106], ["O", "4c", 0.316, 0, 0.151], ["O", "4e", 0.5, 0.1434, 0.8161], ["F", "4d", 0, 0.22, 0.7461]], "relaxed_in": "r²SCAN", "starting_structure": "a calculated one from the Alexandria database"}, "values": {"magnetic_order": "antiferromagnetic", "kind_of_order_is_decided_in_this_method": true, "net_moment_μB_per_formula_unit": 0.0, "site_moments_μB": {"Tc": [0.9, -0.9], "O1": [0.11, -0.11], "O2": [0.12, -0.12]}, "list_of_orders": [{"order": "the ground state's order (spins opposed in half of the Tc–Tc pairs at 6.01 Å and none at 8.08 Å)", "energy_meV_per_magnetic_atom": -0.7}, {"order": "spins opposed in half of the Tc–Tc pairs at 6.01 Å and all at 8.08 Å", "energy_meV_per_magnetic_atom": -0.6}, {"order": "spins opposed in all of the Tc–Tc pairs at 6.01 Å and all at 8.08 Å", "energy_meV_per_magnetic_atom": -0.3}, {"order": "spins opposed in all of the Tc–Tc pairs at 6.01 Å and none at 8.08 Å", "energy_meV_per_magnetic_atom": -0.3}, {"order": "parallel spins", "energy_meV_per_magnetic_atom": 0}]}, "ground_state": {"method": "r²SCAN", "program": "dft", "energy_above_hull_meV_per_atom": 20}, "notes_on_the_results": {"notes": ["By their coarse meshes of k-points, the list's energies can be several meV off.", "The lowest orders that were compared lie within 1 meV per magnetic atom of each other, so in this method the crystal would order only below about 10 K, if at all, unless other pairs of spins couple more strongly.", "Spins are opposed in half of the Tc–Tc pairs at 6.01 Å and in all at 6.61 Å. The spins form alternating (011) layers, 5.5 Å apart. With its spins parallel, the net moment is 2.00 μB per formula unit, which counts the spin outside the spheres too.", "This is the lowest state found from seven collinear starts. The list's distances and energies, per Tc, are from rougher runs with fewer k-points, on the structure relaxed from parallel spins. With the full k-points, and relaxed only where that promised a gain, this state lies 0.7 meV per Tc below parallel spins. Relaxing this order promised next to no gain, so its structure is the one to which the parallel start relaxed. The list leaves out further states, from 0.0 up.", "Without a U, the gap in r²SCAN of a compound with moments on an open d shell can be several times too narrow."]}}